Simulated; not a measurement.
{"step": "a step that breaks O137–H262 and Hf144–O195 and forms Zn60–O213, O117–Hf178 and O242–H262, which the search gave in place of Zn–O + HF → Zn–F + H–O", "site": "one of the stack's own Zn–O bonds", "place": "0.9 Å into the amorphous HfO₂ from interface 1, amorphous In₃GaZn₂O₈ under amorphous HfO₂", "stack": "amorphous HfO₂ on amorphous In₃GaZn₂O₈", "model": "The clean cell has 260 atoms and is 11.0 × 11.0 Å in the plane. It repeats 14 Å of amorphous In₃GaZn₂O₈ and 12 Å of amorphous HfO₂, with no vacuum. The periodic stack has 14 Å of amorphous In₃GaZn₂O₈ and 12 Å of amorphous HfO₂, with two abrupt interfaces and no hydrogen. Both glasses were melted and quenched together, with walls to keep their cations from mixing, on the learned potential NEP89, and then annealed on the learned potential PET-MAD, while a restraint kept the layers from polarising along the normal. This one was chosen from 8 that r²SCAN relaxed, by their energies, gaps, built-in fields and odd coordinations. It was quenched as InGaZnO₄, and In then replaced half of the Ga, evenly in depth and on the sites with more neighbours. r²SCAN aged it by keeping whichever of 812 local disturbances lowered it, and relaxed its atoms and its period at a fixed area. The glass rearranged on that replacement, with atoms moving by up to 2.3 Å, so a site may have other neighbours than in the InGaZnO₄ stack. The disorder of so small a cell leaves a built-in field of about 0.4 V/nm in the amorphous In₃GaZn₂O₈, in r²SCAN. It is one model of many possible local structures.", "method": "Plane-wave PAW DFT in our DFT code, with waves that fade out about a cutoff of 510 eV and end at 561, the one k-point (¼, ¼, ¼) and 0.01 eV of Gaussian smearing. A model of springs sketched routes for this step, with its possible partners and the sides from which they meet. PET-MAD and another learned potential followed those, and proposed 1 route. The meta-GGA r²SCAN took a single point at each one's top, and relaxed the ends of each, with all atoms free in a fixed lattice. It ran a climbing-image nudged elastic band of five inner images on 1 of them. The screened hybrid HSE06 then relaxed that route's ends and band again. The values in the double range-separated hybrid HISS are single points on HSE06's structures. The values in r²SCAN+rVV10 and the GGA RPBE are single points on r²SCAN's structures. The periodic images of each stage's fitted dipole are removed by this study's own model of layered dielectrics. Every functional's start, top and end were solved with a search for lower electronic states. This is one step at one site of one model, and another mechanism can be lower. The energies have no vibrations, tunnelling or temperature.", "known_errors": "Against 10 measured activation energies of H₂'s reaction with dangling bonds and of the H's loss, with zero-point terms, HSE06 was 0.35 eV off on average (16% of their size). That missed our marks, but beat predicting no change between like cases. The others' mean misses were: HISS 0.36 eV (17%), r²SCAN 0.39 eV (18%). At the Si and Ge of a channel, its barriers counted from H₂ in the gas were on average 0.33 eV too low (21%), and its energies to free an H atom 0.48 eV too high (18%). Some of the measured barriers count from H₂ dissolved in the oxide, which could move that first error by 0.1 eV (6%) either way. Those are all in Si, SiGe, SiC or SiO₂, and no other material's, passivant's or step's energy was checked. In 162 cases drawn at random, a wider search from another seed found a top over 0.1 eV lower in r²SCAN for 11, by up to 1.05 eV (65% of its barrier). In 124 cases, VASP's r²SCAN barrier on the same structures differed by 0.01 eV on average (0.9%).", "notes": ["The path was begun for the named step, so a more direct one between these ends can be much lower.", "In HSE06 and r²SCAN the step between the relaxed ends differs from its name, as O137–H262 also breaks and F261–H262 is parted at both ends.", "In HSE06 and r²SCAN no part of the molecule ends on the bond's own Zn60.", "In HSE06 the path passes a well of at least 0.30 eV, so it is more than one step, and only one of its tops was climbed.", "In r²SCAN the path passes a well of at least 0.31 eV, so it is more than one step, and only one of its tops was climbed.", "The two paths differ in whether Hf144–O195 changes, so some of the functionals' spread may come from that."], "conventions": "The reaction energy is the end's less the start's. Each is this route's own local minimum, with the reactants or the products side by side, and their lowest form can lie well under it. Atoms keep their numbers in the clean stack, but for added ones and the site's own H, which follow those, and z runs across the layers. Each near atom is given in one periodic image, so a bond may cross the cell's edge. An IAO charge is an atom's charge in our DFT code's intrinsic atomic orbitals.", "bonds_in_HSE06": {"broken": ["O137–H262", "Hf144–O195"], "formed": ["Zn60–O213", "O117–Hf178", "O242–H262"]}, "barrier_eV": {"HSE06": 1.19, "HISS": 1.27, "r²SCAN": 1.18, "r²SCAN+rVV10": 1.16, "RPBE": 1.07}, "reverse_barrier_eV": {"HSE06": 1.77, "HISS": 1.89, "r²SCAN": 1.72, "r²SCAN+rVV10": 1.71, "RPBE": 1.58}, "reaction_energy_eV": {"HSE06": -0.58, "HISS": -0.63, "r²SCAN": -0.54, "r²SCAN+rVV10": -0.55, "RPBE": -0.52}, "eV over the neutral site alone and HF in the gas": {"start": {"HSE06": -0.62, "HISS": -0.72, "r²SCAN": -0.96, "r²SCAN+rVV10": -1.19, "RPBE": -0.09}, "top": {"HSE06": 0.57, "HISS": 0.54, "r²SCAN": 0.21, "r²SCAN+rVV10": -0.03, "RPBE": 0.98}, "end": {"HSE06": -1.2, "HISS": -1.35, "r²SCAN": -1.5, "r²SCAN+rVV10": -1.74, "RPBE": -0.61}}, "agreement_of_the_functionals": {"spread_of_the_barrier": "0.20 eV, or 17% of HSE06's barrier", "all_give_the_reaction_energy_one_sign": true}, "paths": {"HSE06": {"distance_along_it_angstrom": [0.0, 0.92, 1.84, 2.97, 3.58, 4.83, 6.17], "uncorrected_energy_eV": [0.0, 0.23, 1.19, -0.16, -0.27, 0.03, -0.57], "lengths_angstrom": {"Zn60–O213": [2.6, 2.42, 2.35, 2.17, 2.15, 2.04, 2.18], "Zn60–O242": [2.08, 2.16, 2.17, 2.28, 2.41, 2.69, 2.24], "Zn60–F261": [2.71, 2.54, 2.63, 2.73, 2.84, 2.95, 2.59], "O117–Hf178": [2.87, 2.75, 2.65, 2.41, 2.42, 2.45, 2.46], "O137–H262": [0.99, 1.05, 1.99, 2.66, 2.82, 2.51, 3.15], "Hf144–O195": [2.55, 2.99, 3.02, 3.02, 2.91, 2.94, 3.0], "O242–H262": [2.78, 2.58, 1.91, 0.97, 0.97, 0.97, 0.96], "F261–H262": [1.51, 1.32, 0.97, 1.96, 2.37, 2.88, 3.96]}}, "r²SCAN": {"distance_along_it_angstrom": [0.0, 1.27, 2.22, 3.12, 4.19, 5.11, 6.17], "uncorrected_energy_eV": [0.0, 1.18, -0.03, -0.32, 0.0, -0.02, -0.54], "lengths_angstrom": {"Zn60–O213": [2.54, 2.34, 2.18, 2.2, 2.08, 2.05, 2.19], "Zn60–O242": [2.09, 2.18, 2.25, 2.22, 2.64, 2.66, 2.24], "Zn60–F261": [2.68, 2.64, 2.72, 2.74, 2.95, 2.89, 2.59], "O117–Hf178": [2.88, 2.63, 2.42, 2.41, 2.44, 2.46, 2.47], "O137–H262": [1.0, 1.97, 2.51, 2.99, 2.47, 2.64, 3.15], "O242–H262": [2.76, 1.9, 0.99, 0.98, 0.97, 0.96, 0.97], "F261–H262": [1.51, 0.97, 1.78, 2.5, 2.39, 3.14, 3.94]}}}, "hydrogen's_vibrations_in_r²SCAN": {"moving_atoms_with_all_others_held": ["H262"], "harmonic_modes_per_cm": {"start": [1040, 1133, 3030], "top": ["423i", 941, 2946], "end": [727, 866, 3578]}, "zero_point_energy_to_add_eV": {"barrier": {"H": -0.082, "D": -0.058}, "reverse_barrier": {"H": -0.079, "D": -0.056}, "reaction_energy": {"H": -0.002, "D": -0.001}}}, "rates": {"about": "Estimates as (kT/h) exp(−barrier/kT), with any zero-point term above, and with no entropy or tunnelling. They are for atoms that already lie as at that end, so the supply of a reactant isn't in them. A barrier under 0.15 eV has none, nor has a path with no top between its ends, or an end that is held or that lies over a dip. The isotope ratio is from the harmonic partition functions of the modes above. An error of 0.1 eV is a factor of 18 at 125 °C, and of 6 at 400 °C.", "forward at 125 °C": {"log10_per_second": {"HSE06": -1.1, "HISS": -2.1, "r²SCAN": -1.0, "r²SCAN+rVV10": -0.7, "RPBE": 0.4}, "spread_in_decades": 2.5, "rate_over_that_with_D_for_every_moving_H": 2.1}, "forward at 400 °C": {"log10_per_second": {"HSE06": 4.9, "HISS": 4.3, "r²SCAN": 4.9, "r²SCAN+rVV10": 5.1, "RPBE": 5.7}, "spread_in_decades": 1.4, "rate_over_that_with_D_for_every_moving_H": 1.7}, "reverse at 125 °C": {"log10_per_second": {"HSE06": -8.5, "HISS": -10.0, "r²SCAN": -7.9, "r²SCAN+rVV10": -7.7, "RPBE": -6.1}, "spread_in_decades": 3.9, "rate_over_that_with_D_for_every_moving_H": 2.2}, "reverse at 400 °C": {"log10_per_second": {"HSE06": 0.5, "HISS": -0.4, "r²SCAN": 0.9, "r²SCAN+rVV10": 0.9, "RPBE": 1.9}, "spread_in_decades": 2.3, "rate_over_that_with_D_for_every_moving_H": 1.8}}, "electrons_in_HSE06": {"gap of amorphous In₃GaZn₂O₈, eV": 2.26, "start": {"iao_charges": {"F261": -0.55, "H262": 0.37, "Zn60": 1.52, "O242": -0.89}}, "top": {"iao_charges": {"F261": -0.41, "H262": 0.44, "Zn60": 1.52, "O242": -0.91}}, "end": {"iao_charges": {"F261": -0.57, "H262": 0.37, "Zn60": 1.52, "O242": -0.82}}}, "ends_in_HSE06": {"start": [{"atom": "F261", "bonds_angstrom": {"Hf161": 2.041}}, {"atom": "H262", "bonds_angstrom": {"O137": 0.991}}, {"atom": "Zn60", "bonds_angstrom": {"O72": 1.889, "O259": 2.016, "O109": 2.017, "O242": 2.079}, "bond_angles_degrees": [82.2, 82.6, 88.7, 106.0, 119.7, 151.0]}, {"atom": "O242", "bonds_angstrom": {"Hf178": 1.994, "Hf147": 2.057, "Zn60": 2.079}, "bond_angles_degrees": [83.6, 130.0, 140.6]}], "end": [{"atom": "F261", "bonds_angstrom": {"Hf161": 1.989, "Zn51": 2.178}, "bond_angles_degrees": [155.2]}, {"atom": "H262", "bonds_angstrom": {"O242": 0.965}}, {"atom": "Zn60", "bonds_angstrom": {"O72": 1.914, "O259": 1.981, "O109": 2.143, "O213": 2.184, "O242": 2.242}}, {"atom": "O242", "bonds_angstrom": {"H262": 0.965, "Hf178": 2.168, "Zn60": 2.242, "Hf147": 2.25}, "bond_angles_degrees": [80.4, 95.3, 100.5, 102.5, 127.2, 141.7]}]}, "near_atoms_in_HSE06_angstrom": {"start": {"H262": [-0.77, 0.17, 0.59], "F261": [-0.85, -0.21, -0.88], "O242": [1.98, 0.14, 0.97], "O137": [-0.88, 0.49, 1.52], "Zn60": [1.33, -1.57, -0.02], "O72": [-0.31, -2.05, 0.79], "O113": [0.81, 2.37, -0.3], "Hf178": [0.93, 1.66, 1.71], "Zn51": [-0.39, 1.85, -1.79], "Hf161": [-2.0, -1.85, -0.49], "O259": [2.37, -0.77, -1.55], "O257": [-2.03, 2.11, -0.89], "Hf170": [-0.61, -1.49, 2.67], "O114": [0.13, 0.47, -3.08], "O213": [-0.33, -2.67, -1.69], "Hf174": [-2.76, 1.72, 1.0], "O210": [-3.22, -0.31, 0.41], "Hf147": [3.74, -0.24, -0.02], "O252": [0.77, -0.28, 3.6], "O117": [-1.53, 3.13, 1.71], "O109": [3.06, -2.31, 0.71], "O91": [3.78, 1.63, -0.77], "O104": [-3.03, -1.39, -2.52], "O255": [1.08, -2.66, 3.01], "Hf144": [2.63, 3.36, -0.35], "O97": [2.69, 1.8, 2.92], "O195": [4.84, 4.21, -1.29]}, "top, those over 0.1 Å from the start": {"H262": [0.0, 0.0, 0.0], "F261": [-0.57, -0.16, -0.76], "O242": [1.72, 0.07, 0.83], "O137": [-0.95, 0.47, 1.68], "Zn60": [1.32, -1.85, -0.08], "Hf178": [0.79, 1.63, 1.77], "Zn51": [-0.42, 1.97, -1.86], "O257": [-2.05, 1.96, -0.89], "O213": [-0.26, -2.62, -1.64], "Hf174": [-2.63, 1.6, 1.05], "Hf147": [3.62, -0.29, -0.01], "O117": [-1.42, 3.09, 1.71], "Hf144": [2.51, 3.3, -0.33], "O195": [5.13, 4.27, -1.49]}, "end, those over 0.1 Å from the start": {"H262": [1.99, -0.5, 1.83], "O242": [1.88, 0.03, 1.03], "O137": [-1.01, 0.45, 1.74], "Zn60": [1.2, -1.68, -0.26], "O113": [0.81, 2.19, -0.27], "Hf178": [0.67, 1.66, 1.79], "Zn51": [-0.42, 1.72, -1.77], "Hf170": [-0.67, -1.41, 2.64], "O213": [-0.17, -2.65, -1.65], "Hf174": [-2.64, 1.59, 1.04], "Hf147": [3.79, -0.39, -0.08], "O252": [0.85, -0.21, 3.52], "O117": [-1.35, 3.06, 1.7], "Hf144": [2.53, 3.23, -0.32], "O195": [5.12, 4.24, -1.44]}}, "run_times": ["r²SCAN relaxation in our DFT code (260 atoms): 135 s on 16 vCPUs (AMD EPYC).", "r²SCAN single point with a search for lower states in our DFT code, 4 runs (260 to 262 atoms): 188 to 291 s each on 32 vCPUs (AMD EPYC, Intel Xeon).", "sketches of the reaction's routes from a model of springs: 6 s on 2 vCPUs (AMD EPYC).", "searches for saddles and their ends with a learned potential, and not DFT (262 atoms): 21 s on one shared H100.", "search of the reaction's routes with the learned potential PET-MAD (262 atoms): 869 s on 16 vCPUs (Intel Xeon).", "r²SCAN single point in our DFT code (262 atoms): 73 s on 16 vCPUs (AMD EPYC).", "r²SCAN relaxation of a reaction's end in our DFT code, 2 runs (262 atoms): 194 to 322 s each on 16 vCPUs (AMD EPYC).", "r²SCAN elastic band in our DFT code (262 atoms): 756 s on 32 vCPUs (Intel Xeon).", "HSE06 relaxation in our DFT code (260 atoms): 35 s on one H200.", "HSE06 single point with a search for lower states in our DFT code (260 atoms): 1,199 s on 32 vCPUs (AMD EPYC).", "HSE06 relaxation of a reaction's end in our DFT code, 2 runs (262 atoms): 25 to 31 s each on one H200.", "HSE06 elastic band in our DFT code (262 atoms): 161 s on one H200.", "HSE06 single point with a search for lower states in our DFT code, 3 runs (262 atoms): 66 to 69 s each on one H200.", "HISS single point with a search for lower states in our DFT code, 3 runs (262 atoms): 79 to 99 s each on one H200.", "HISS single point with a search for lower states in our DFT code (260 atoms): 1,479 s on 32 vCPUs (AMD EPYC).", "RPBE single point with a search for lower states in our DFT code, 4 runs (260 to 262 atoms): 117 to 127 s each on 32 vCPUs (AMD EPYC, Intel Xeon).", "r²SCAN+rVV10 single point with a search for lower states in our DFT code, 4 runs (260 to 262 atoms): 134 to 210 s each on 32 vCPUs (AMD EPYC, Intel Xeon).", "r²SCAN displacements of hydrogen in our DFT code, 3 runs (262 atoms): 266 to 356 s each on 16 vCPUs (AMD EPYC)."]}